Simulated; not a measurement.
{"formula": "LuTaO4", "space_group": "I4_1/a", "property": "point defect", "of": {"defect": "Ta on Lu's site"}, "method": {"name": "HSE06 supercell at one k-point, with the atoms held where r²SCAN left them after a search in PBEsol, and corrected for its size", "program": "VASP 6.6.1, with our DFT code for the band gap and the permittivities, and pydefect 0.10.1 for the correction"}, "notes": ["Charges from +2 to 0 were calculated, in a supercell of 60 atoms whose images lie 9.7 Å apart. There, at one mean-value k-point, away from Γ, VASP relaxed eleven defect structures with PBEsol, and then, with r²SCAN, the best at each charge that the defect held. A relaxation stops, often at its first step in the second functional, once it is predicted to gain under 4 meV more in the first or 8 meV in the second, and that gain is counted. One that runs out of steps may have up to 50 meV left. The size correction (after Kumagai and Oba) uses a static permittivity of 16 to 25 by axis.", "Each charge's spin was chosen at a k-point that splits degenerate levels, and in PBEsol unless another came close there, so a higher one may be the true one. Only the nearest neighbours are listed, so longer bonds may be left out.", "In such a compound of Ta, HSE06's gap may be too wide as well as too narrow, and the levels' depths err with it.", "The remaining notes are on the crystal's structure and ground state.", "In a wide-gap oxide of Ti, V, Nb, Ta, Mo or W, the gap in r²SCAN is typically 0 to 15% below the measured edge of absorption, by our tests."], "caution": "Some of these results are doubtful; see the notes after them.", "values": {"host_band_gap_eV": 6.01, "stable_charges": [2, 1, 0], "further_charges_may_be_stable": true, "transition_levels": [{"charges": "+2/+1", "above_valence_band_eV": 4.4, "below_conduction_band_eV": 1.61}, {"charges": "+1/0", "above_valence_band_eV": 5.28, "below_conduction_band_eV": 0.73}]}, "structure": {"origin_choice": 2, "cell": {"a": 5.134, "c": 10.794}, "sites": [["Lu", "4a", 0, 0.25, 0.125], ["Ta", "4b", 0, 0.25, 0.625], ["O", "16f", 0.1848, 0.0007, 0.2834]], "relaxed_in": "r²SCAN", "starting_structure": "a guess, made by putting other elements into another crystal's structure, and relaxing or resizing it with learned potentials"}, "ground_state": {"method": "r²SCAN", "program": "our DFT code", "energy_above_hull_meV_per_atom": 14, "magnetic_order": "none"}, "notes_on_the_results": {"notes": ["VASP then ran HSE06 on three of the defect's structures and on the perfect cell, with the atoms held. Those are the states that were stable in r²SCAN or might become so, with any other spin that lay lowest in PBEsol but that neither of the two could hold, and the hybrid hasn't tested any other charge. The valence-band top is the perfect cell's highest level, moved by r²SCAN's step from its k-point to the true top, and the gap of 6.0 eV is HSE06's by our DFT code. These values leave out spin–orbit coupling, which narrows the ground state's gap by 0.05 eV.", "As the Fermi level rises through the gap, the defect's charge goes from +2 to +1, then 0. (+2/+1) lies 4.40 eV above the valence-band top and 1.61 eV below the conduction-band bottom. (+1/0) lies 5.28 eV above the valence-band top and 0.73 eV below the conduction-band bottom. No negative state was found to be stable in the gap.", "Counting from the valence-band top, the study from r²SCAN's energies, in the same gap, has (+2/+1) at 4.43 eV; (+1/0) at 5.05 eV.", "At a charge of +2, it has 8 O at 2.01 to 2.28 Å, where Lu had 8 O at 2.29 to 2.34 Å. At a charge of +1, with one unpaired electron and 84% of the atoms' spin on one Ta, it has 8 O at 2.09 to 2.27 Å, where Lu had 8 O at 2.29 to 2.34 Å. At a charge of 0, with two unpaired electrons and 66% of the atoms' spin on one Ta, it has 8 O at 2.12 to 2.33 Å, where Lu had 8 O at 2.29 to 2.34 Å.", "Where Ta has a partly filled d or f shell, its levels are less sure, since its structures and spins come from semilocal functionals, and a hybrid too can misplace such a shell. No run was made at a negative charge, since the search stops where PBEsol shows no level of the defect's own for more electrons, so such a state isn't ruled out.", "The remaining notes are on the crystal's structure and ground state.", "The crystal lies 14 meV per atom above another structure of this formula, one from the Materials Project in space group P2/c."], "on_the_method": {"known_error": "This sort of defect wasn't checked systematically, but donors' levels deeper than 0.1 eV were 0.3 eV from measured ones on average, and anion vacancies' 0.5 eV."}}, "run_times": {"this_property": ["Our DFT code, r²SCAN single point (12 atoms, 75 k-points): 9 s on 4 vCPUs (Intel Xeon).", "Our DFT code, HSE06 single point with band energies (12 atoms, 32 k-points, bands at 2 k-points): 15 s on 16 vCPUs (AMD EPYC).", "Our DFT code, r²SCAN single point with band energies (12 atoms, 128 k-points, bands at 4 k-points): 12 s on 4 vCPUs (Intel Xeon).", "Our DFT code, r²SCAN DFPT Γ-point phonons, permittivity and Born charges with their ground state (12 atoms, 75 k-points, further k-points of its own for the field's response): 17 s on 16 vCPUs (AMD EPYC).", "pydefect, finite-size charge corrections, 9 runs: 1 to 3 s each on 4 vCPUs, summing to 18 s.", "Its runs, timed or not, include those on the perfect crystal, and the semilocal search for the defect's structures."]}}